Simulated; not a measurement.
{"formula": "PbAcO2Br", "space_group": "I4mm", "property": "refractive index and optical absorption", "method": {"name": "r²SCAN+rVV10 by independent particles, moved to HSE06's gap, without excitons, local fields, phonons or spin–orbit coupling", "program": "dft", "known_error": "In our tests on 54 crystals with direct gaps over 1.2 eV, it missed the refractive index measured below the gap by 3% on average, while Abbe numbers were about a quarter too high, and absorption near the edge was often only half the measured."}, "notes": ["Local fields would lower the index and the absorption most for light polarised perpendicular to its layers. In our tests on four layered semiconductors, that index less the one within the layers was 0.2 to 0.6 too high, so a large birefringence may be half the real one, and a small one many times too small or of the wrong sign. If p, d or f levels of Pb form a band edge, spin–orbit coupling mixes them, which can shrink the spread between polarisations.", "The onsets share the error of HSE06's gap. In our tests on ten halides of Tl or Pb, HSE06 without spin–orbit coupling missed the measured gap by 0.3 eV on average, either way.", "In our tests on five halides of Tl or Pb, HSE06's gap with the coupling was 0.4 to 1.0 eV narrower than the measured one.", "Coordinates of k are in the reciprocal axes of the conventional cell.", "The remaining notes are on the crystal's structure and ground state.", "The gap in r²SCAN+rVV10 is typically 20 to 30% too narrow, by our tests.", "With spin–orbit coupling a gap in r²SCAN+rVV10 is usually too narrow, so it needn't be nearer the real one than the gap without."], "caution": "Some of these results are doubtful; see the notes after them.", "values": {"refractive_index_at_long_wavelengths": 2.13, "electronic_permittivity": 4.55, "refractive_index_at_589_nm": 2.2, "refractive_index_at_589_nm_by_polarisation": {"across c": 2.22, "along c": 2.17}, "birefringence_at_long_wavelengths": 0.05, "birefringence_at_589_nm": 0.049, "abbe_number": 23, "onset_of_direct_absorption_at_1_per_μm_eV": 4.05, "onset_above_band_gap_eV": 0.55, "onset_of_direct_absorption_at_10_per_μm_eV": 4.43, "direct_absorption_at_589_nm_per_μm": 0, "efficiency_of_an_ideal_solar_cell_0.5_μm_thick_by_direct_absorption_percent": 0.0}, "structure": {"cell": {"a": 4.176, "c": 12.914}, "sites": [["Pb", "2a", 0, 0, 0], ["Ac", "2a", 0, 0, 0.3165], ["O", "4b", 0, 0.5, 0.4106], ["Br", "2a", 0, 0, 0.6788]], "relaxed_in": "r²SCAN+rVV10", "starting_structure": "a calculated one from the Alexandria database"}, "ground_state": {"method": "r²SCAN+rVV10", "program": "dft", "energy_above_hull_meV_per_atom": 23, "magnetic_order": "none"}, "notes_on_the_results": {"notes": ["Every transition is moved up by 0.57 eV, which makes the least direct gap 3.99 eV, as in HSE06. The band gap in HSE06 is 3.50 eV, and without phonons nothing is absorbed between the two.", "The transition across r²SCAN+rVV10's least direct gap, at the zone-boundary point k = (0, 0, 1), is allowed: its Kane energy 2|p|²/m is 1.07 eV, as a mean over polarisations (0.00 across c and 3.2 along c).", "Some polarisation reaches 1 per μm at 4.00 eV, and at 4.23 eV all of them do, a spread of 0.23 eV. By axis, it is first reached at 4.23 eV across c and 4.00 eV along c.", "Up to 11 eV, the mean ε₂, smoothed by 0.1 eV, has 5 peaks, of which the lowest in energy and the most prominent are 2.6 at 4.9 eV, 6.2 at 6.0 eV, 7.5 at 6.9 eV and 5.2 at 9.6 eV.", "Spin–orbit coupling, which is left out, narrows the least direct gap by 0.21 eV, and may move the onsets by as much."]}, "run_times": {"this_property": ["HSE06 single point with band energies (5 atoms, 147 k-points, bands at 5 k-points): 18 s on 16 vCPUs (AMD EPYC).", "r²SCAN+rVV10 single point with independent-particle optics, 2 runs (5 atoms, 147 k-points): 26 s (1 k-point for the optics, 23 empty bands) and 93 s (34 empty bands, k·p interpolation between the k-points) on 4 vCPUs (Intel Xeon).", "Together these used 13 vCPU-minutes."]}}